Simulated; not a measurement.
{"formula": "VF3·2H2O", "space_group": "P2_1/c", "property": "electronic permittivity and Born charges", "method": {"name": "HSE06 perturbation theory, with the ions held, on the structure from r²SCAN+U+rVV10 (U = 1 eV on V), in its magnetic order", "program": "dft", "known_error": "In our tests of HSE06 on 15 magnetic insulators, beside four in which it gave no value or didn't finish, the electronic permittivity was typically 6% from the measured one, and no crystal's mean error was much over 10%, except in two compounds of Eu, whose values were 20 and 51% too high, but no tested crystal was molecular or hydrogen-bonded or was made of layers or chains."}, "notes": ["The indices and the reflectance, at normal incidence, hold well below the gap and above the vibrations, and the polarisability is by Clausius and Mossotti's relation. A single permittivity is a mean over directions, and the single index and the reflectance follow from the mean electronic permittivity. The principal indices are listed lowest first, and the birefringence is their spread.", "Tensors have x along a and y in the plane of a and b, and a Born tensor is that of the atom at its site's listed position, with a row for each direction of the field. An element's sites are numbered in the structure's order.", "The structure's stability wasn't tested in HSE06.", "The remaining notes are on the crystal's structure and ground state.", "In our tests on five chlorides and bromides, the gap in r²SCAN with a U was up to 1.5 eV too narrow. We have tested no fluoride, whose gap may be several eV too narrow.", "r²SCAN+U+rVV10 can choose the wrong magnetic order, or give one to a crystal that really has none."], "structure": {"cell": {"a": 5.398, "b": 9.81, "c": 7.161, "beta": 107.98}, "sites": [["V", "2a", 0, 0, 0], ["V", "2d", 0.5, 0, 0.5], ["O", "4e", 0.1265, 0.1634, 0.875], ["O", "4e", 0.2464, 0.6293, 0.0699], ["H", "4e", 0.2238, 0.148, 0.7812], ["H", "4e", 0.2265, 0.2318, 0.9684], ["H", "4e", 0.2464, 0.7241, 0.0246], ["H", "4e", 0.2485, 0.6326, 0.2075], ["F", "4e", 0.244, 0.6183, 0.4401], ["F", "4e", 0.2445, 0.0478, 0.2512], ["F", "4e", 0.3854, 0.1483, 0.6231]], "relaxed_in": "r²SCAN+U+rVV10 (U = 1 eV on V)", "starting_structure": "a measured one from the Crystallography Open Database"}, "values": {"electronic_permittivity": 2.3, "refractive_index": 1.52, "principal_refractive_indices": [1.485, 1.524, 1.537], "birefringence": 0.052, "reflectance_below_the_gap": 0.042, "electronic_polarisability_Å3_per_formula_unit": 6.49, "electronic_permittivity_tensor": [[2.24, 0, -0.06], [0, 2.32, 0], [-0.06, 0, 2.33]], "born_charges_e": [{"site": "V1", "mean": 3.32, "tensor": [[3.34, -0.08, 0.19], [-0.35, 3.16, 0.11], [0.12, 0.35, 3.47]]}, {"site": "V2", "mean": 3.34, "tensor": [[3.19, -0.31, 0.09], [-0.1, 3.31, 0.15], [0.16, -0.1, 3.53]]}, {"site": "O1", "mean": -1.11, "tensor": [[-1.01, -0.25, 0.23], [-0.23, -1.25, -0.01], [0.28, 0.06, -1.06]]}, {"site": "O2", "mean": -1.1, "tensor": [[-1.08, 0.36, 0.27], [0.27, -1.22, 0.07], [0.2, 0.03, -0.99]]}, {"site": "H1", "mean": 0.65, "tensor": [[0.82, -0.09, -0.45], [-0.09, 0.3, 0.03], [-0.47, 0.06, 0.84]]}, {"site": "H2", "mean": 0.63, "tensor": [[0.43, 0.17, 0.23], [0.15, 0.91, 0.47], [0.13, 0.25, 0.56]]}, {"site": "H3", "mean": 0.64, "tensor": [[0.36, -0.13, 0.09], [0.08, 1.15, -0.33], [0.02, -0.24, 0.42]]}, {"site": "H4", "mean": 0.62, "tensor": [[0.53, 0.07, -0.42], [0.04, 0.31, -0.06], [-0.23, -0.08, 1.03]]}, {"site": "F1", "mean": -1.22, "tensor": [[-1.23, -0.5, 0.3], [-0.45, -1.4, 0.05], [0.28, 0.1, -1.05]]}, {"site": "F2", "mean": -1.22, "tensor": [[-0.92, 0.02, -0.72], [0.03, -0.61, -0.01], [-0.69, -0.01, -2.13]]}, {"site": "F3", "mean": -1.24, "tensor": [[-1.16, 0.5, 0.31], [0.47, -1.42, -0.15], [0.34, -0.19, -1.13]]}]}, "ground_state": {"method": "r²SCAN+U+rVV10", "program": "dft", "energy_above_hull_meV_per_atom": 0, "magnetic_order": "antiferromagnetic"}, "notes_on_the_results": {"notes": ["The remaining notes are on the crystal's structure and ground state.", "Its volume ends 5% smaller than in the measured structure from which it began. The calculation leaves out thermal and zero-point expansion."]}, "run_times": {"this_property": ["HSE06 single point (40 atoms, 12 k-points, spin-polarised): 6.0 min on 16 vCPUs (AMD EPYC).", "HSE06 DFPT permittivity and Born charges with their ground state (40 atoms, 12 k-points, further k-points of its own for the field's response, spin-polarised): 16 min on 32 vCPUs (Intel Xeon).", "Together these used 10 vCPU-hours."]}}